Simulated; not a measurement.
{"formula": "SrMgAg2Sn2", "space_group": "P-3m1", "property": "electric field gradients and quadrupole couplings", "method": {"name": "r²SCAN", "program": "dft", "known_error": "In our tests on 74 crystals, 83 quadrupole couplings of various elements lay typically 10% from the measured ones, and within 25% four times in five, though small ones can be far off."}, "notes": ["The gradients are for atoms at rest. Vzz is the tensor's principal value of largest size. A coupling is the size of eQVzz/h, for the isotope's tabulated quadrupole moment Q (Stone, IAEA, INDC(NDS)-0833, 2021).", "Spin–orbit coupling is left out, which can move the gradients at and beside Sn. In our tests it moved some heavy elements' by next to nothing, and Bi's in Bi₂Se₃ by over half."], "caution": "Some of these results are doubtful; see the notes after them.", "values": {"sites": {"Sr": {"Vzz_1e21_V_per_m2": -0.1, "asymmetry": 0.0, "isotope": "87Sr", "quadrupole_coupling_size_MHz": 0.724, "highest_NQR_line_MHz": 0.121}, "Mg": {"Vzz_1e21_V_per_m2": 0.33, "asymmetry": 0.0, "Vzz_axis": "along c", "isotope": "25Mg", "quadrupole_coupling_size_MHz": 1.58, "highest_NQR_line_MHz": 0.474}, "Ag": {"Vzz_1e21_V_per_m2": 3.99, "asymmetry": 0.0}, "Sn": {"Vzz_1e21_V_per_m2": 8.27, "asymmetry": 0.0}}}, "structure": {"cell": {"a": 4.694, "c": 7.755}, "sites": [["Sr", "1a", 0, 0, 0], ["Mg", "1b", 0, 0, 0.5], ["Ag", "2d", "1/3", "2/3", 0.3434], ["Sn", "2d", "1/3", "2/3", 0.7317]], "relaxed_in": "r²SCAN", "starting_structure": "a calculated one from the Alexandria database"}, "ground_state": {"method": "r²SCAN", "program": "dft", "energy_above_hull_meV_per_atom": 44, "magnetic_order": "none"}, "notes_on_the_results": {"notes": ["At Sr, Ag and Sn, a coarser mesh of k-points may change the gradient by up to a quarter, or by 0.04 × 10²¹ V/m² where it is small."]}, "run_times": {"this_property": ["r²SCAN single point with electric field gradients (6 atoms, 3,300 k-points): 12 s on 16 vCPUs (AMD EPYC).", "r²SCAN single point with electric field gradients (6 atoms, 1,536 k-points): 20 s on 4 vCPUs (AMD EPYC).", "Together these used 4.5 vCPU-minutes."]}}